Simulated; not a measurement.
{"formula": "BaAs", "space_group": "P-62m", "property": "orbital make-up of the electronic states", "method": {"name": "r²SCAN+rVV10, with Löwdin's projections of the states", "program": "our DFT code", "known_error": "In our tests on 61 crystals, our DFT code and VASP agreed within 0.05 eV on a centre and 1 point on a share nine times in ten, but another choice of orbitals often changes a share by 10 to 60% of itself, and typically moves a centre by 0.1 eV, or by 0.3 for an early metal's d and 0.7 for a metal's p."}, "notes": ["Our DFT code projects the states on free atoms' orbitals, made orthogonal by Löwdin's method, and our own script averages over energy, so counts and shares are approximate.", "A shell's centre is the mean energy of the middle 80% of its filled states, over all its element's atoms, and its marks are the means around their 10% and 90% points. Its count includes its share of the bonds, so a formally empty shell has one too.", "Energies are from the valence-band top, and states are counted down to −17 eV. A shell may have gaps between its marks, so its centre is a mean and needn't be a level. Weight in a distant band can pull a mark far out, and the centre too.", "The shares of the highest filled and the lowest empty state are means over any states that are degenerate with them. Those within 0.3 eV can differ, since a flatter band nearby can outweigh that state.", "The rest of the states lies in shells that aren't named, such as most elements' outer s, or in no orbital, as between the atoms. Most metals' empty p shells aren't projected on, so their neighbours' counts and shares take in part of that weight.", "The empty d shell of Ba is projected on for the shares, and not for the counts.", "The d shell of Ba is wide enough to take in part of the neighbours' states, so its weight in the filled states can be too high.", "These states are calculated without spin–orbit coupling, which would split Ba 5p."], "caution": "The crystal's structure or ground state is in some doubt; see the notes after the results.", "values": {"filled_shells": {"Ba 5p": {"electrons_per_atom": 6.0, "centre_eV": -13.15, "lower_mark_eV": -13.5, "upper_mark_eV": -12.5}, "As 4s": {"electrons_per_atom": 1.8, "centre_eV": -9.49, "lower_mark_eV": -11.9, "upper_mark_eV": -7.9}, "As 4p": {"electrons_per_atom": 4.5, "centre_eV": -1.5, "lower_mark_eV": -4.2, "upper_mark_eV": -0.3}}, "shares_within_0.3_eV_of_the_valence_band_top_percent": {"As 4p": 74, "Ba 5d": 21, "the rest": 5}, "shares_within_0.3_eV_of_the_conduction_band_bottom_percent": {"Ba 5d": 40, "As 4p": 38, "As 4s": 12, "the rest": 10}, "shares_of_the_highest_filled_state_percent": {"As 4p": 79, "Ba 5d": 19, "the rest": 2}, "shares_of_the_lowest_empty_state_percent": {"Ba 5d": 39, "As 4p": 33, "As 4s": 14, "the rest": 13}}, "structure": {"cell": {"a": 8.707, "c": 6.535}, "sites": [["Ba", "3f", 0.3066, 0, 0], ["Ba", "3g", 0.6424, 0, 0.5], ["As", "2e", 0, 0, 0.3108], ["As", "4h", "1/3", "2/3", 0.1951]], "relaxed_in": "r²SCAN+rVV10", "starting_structure": "a calculated one, made by putting other elements into a structure from the Materials Project or the Crystallography Open Database and relaxing it with the learned potential PET-OMat"}, "ground_state": {"method": "r²SCAN+rVV10", "program": "our DFT code", "energy_above_hull_meV_per_atom": 1, "magnetic_order": "none"}, "notes_on_the_results": {"notes": ["The highest energy at which Ba 5p holds most of the states is −12.84 eV, and the next band begins 1.70 eV above that.", "The remaining notes are on the crystal's structure and ground state.", "At its size, the gap in r²SCAN+rVV10 is typically 20 to 40% too narrow, by our tests, and can be under half the real one."]}, "run_times": {"this_property": ["Our DFT code, r²SCAN+rVV10 single point with density of states, 2 runs (12 atoms, 80 k-points, 576-point k-mesh for the density of states): 33 to 39 s each on 16 vCPUs (AMD EPYC).", "Of these, the runs added for the analysis of the shells (methods run: r²SCAN+rVV10) used 10 vCPU-minutes.", "Of these, the runs added for the analysis of the band edges (methods run: r²SCAN+rVV10) used 8.8 vCPU-minutes.", "A calculation may also rest on runs that weren't added for it."]}}